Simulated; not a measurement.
{"formula": "LaScAgZn", "space_group": "F-43m", "property": "Bader charges", "method": {"name": "r²SCAN, with Bader's analysis of the density", "program": "our DFT code", "known_error": "In our tests on over 100 crystals, our DFT code's and VASP's mean charges of an element differed by 0.01 e in the median, and by about 0.3 e at most, in perchlorates, where our DFT code's match a calculation with all the electrons."}, "notes": ["A Bader charge is not an oxidation state: in a salt it's usually smaller, and in an alloy it also counts how the atoms share the space.", "Our own script averages the atoms' charges, and gives any maximum of the density on a bond between two like atoms of a non-metal or metalloid to those atoms.", "Electrons between the atoms, as in an electride, count as an atom's unless the density has a maximum there."], "values": {"mean_charges_e": {"La": 1.27, "Sc": 1.4, "Ag": -1.44, "Zn": -1.24}, "mean_basin_volumes_Å3": {"La": 23.2, "Sc": 14.6, "Ag": 29.5, "Zn": 26.9}}, "structure": {"cell": {"a": 7.221}, "sites": [["La", "4a", 0, 0, 0], ["Sc", "4b", 0.5, 0.5, 0.5], ["Ag", "4c", 0.25, 0.25, 0.25], ["Zn", "4d", 0.75, 0.75, 0.75]], "relaxed_in": "r²SCAN", "starting_structure": "a calculated one from the Alexandria database"}, "ground_state": {"method": "r²SCAN", "program": "our DFT code", "energy_above_hull_meV_per_atom": 105, "magnetic_order": "none"}, "run_times": {"this_property": ["Our DFT code, r²SCAN single point with Bader charges (4 atoms, 13×13×13 k-mesh): 23 s on 4 vCPUs (Intel Xeon)."]}}